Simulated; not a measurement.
{"formula": "Fr3TlAs2", "space_group": "Ibam", "property": "relaxed structure and formation energy", "method": {"name": "r²SCAN+rVV10", "program": "dft", "known_error": "On compounds with a large volume per atom in our tests, it missed measured formation enthalpies by 0.06 eV per atom and volumes by 1.7% on average."}, "notes": ["The values with spin–orbit coupling rest on a further run, with no atom moved. All the others leave it out.", "The hull is built from a list of measured and predicted phases of these elements, in the same method. Most of those were relaxed by a learned potential and then loosely by DFT, which in a few left the potential's cell as it was.", "A label such as Fr1 counts that element's sites, in the structure's order.", "Our list of phases has no other structure of this formula, so none was compared.", "Nearly all the compounds of Fr from which the hull is built are copies of like elements' compounds, so a missing competing phase is likelier than usual.", "Francium has no stable isotope, so this crystal is radioactive."], "caution": "Some of these results are doubtful; see the notes after them.", "structure": {"cell": {"a": 8.56, "b": 15.99, "c": 7.443}, "sites": [["Fr", "4a", 0, 0, 0.25], ["Fr", "8j", 0.2157, 0.324, 0], ["Tl", "4b", 0.5, 0, 0.25], ["As", "8j", 0.1761, 0.5931, 0]], "relaxed_in": "r²SCAN+rVV10", "before_relaxation": {"source": "a guess, made by putting other elements into another crystal's structure, with its cell estimated from like compounds, by learned potentials and a fit to DFT's volumes", "space_group": "Ibam", "cell": {"a": 8.652, "b": 16.116, "c": 7.562}, "sites": [["Fr", "4a", 0, 0, 0.25], ["Fr", "8j", 0.2169, 0.3257, 0], ["Tl", "4b", 0.5, 0, 0.25], ["As", "8j", 0.179, 0.5924, 0]]}}, "values": {"formation_energy_eV_per_atom": -0.427, "energy_above_hull_meV_per_atom": 21, "band_gap_eV": 0.23, "gap_is_direct": false, "least_direct_gap_eV": 0.32, "density_g_per_cm3": 6.67, "volume_Å3_per_atom": 42.45, "magnetic_order": "none", "formation_energy_with_spin_orbit_eV_per_atom": -0.436, "band_gap_with_spin_orbit_eV": 0.2, "least_direct_gap_with_spin_orbit_eV": 0.33, "dimensions_of_bonding": 3, "is_polar": false, "nearest_neighbours_Å": {"Tl–As": 2.82, "Fr–As": 3.61}, "neighbours": {"Fr1": "4 As at 3.66 Å [FrAs₄, with angles of 81, 119 and 132°]", "Fr2": "4 As (1 at 3.61, 1 at 3.81 and 2 at 3.97 Å) and 2 Tl at 3.85 Å [FrAs₄, with angles of 78, 110, 126 and 140°; 1 more As at 4.32 Å]", "Tl": "4 As at 2.82 Å [TlAs₄ tetrahedron, angles 97 to 116°]", "As": "2 Tl at 2.82 Å (83° apart) and 6 Fr at 3.61 to 3.97 Å"}, "shortest_distances_of_other_pairs_Å": {"Fr–Fr": 3.72, "Tl–Tl": 3.72}, "lowest_mixture_of_other_formulas": [{"formula": "Fr3Tl3As2", "space_group": "Cmcm", "share_of_atoms": 0.373, "formation_energy_eV_per_atom": -0.342, "structure_is_by_analogy": true}, {"formula": "Fr5As4", "space_group": "C2/m", "share_of_atoms": 0.36, "formation_energy_eV_per_atom": -0.545, "structure_is_by_analogy": true}, {"formula": "Fr6TlAs3", "space_group": "P2_1/m", "share_of_atoms": 0.267, "formation_energy_eV_per_atom": -0.466, "structure_is_by_analogy": true}], "energy_above_that_mixture_meV_per_atom": 21}, "notes_on_the_results": {"notes": ["DFT reaches this structure both by itself and after a learned potential has taken the relaxation's first steps. No distortion of lower symmetry was looked for, except any that an order of spins or orbitals brings, so the crystal may be unstable against one.", "With a gap as narrow as this crystal's, r²SCAN+rVV10 can put the wrong valley lowest, as it does in Ge.", "Through its 4 As, Tl shares edges with 2 Tl. That count leaves out Fr.", "The formation energy is relative to bcc Fr (a calculated form, as the solid has never been made), hcp Tl and grey As.", "The relaxed crystal is itself among the listed phases, one built by analogy with a form of Cs₃TlAs₂.", "No moments survive from a start with parallel spins.", "The band gap is indirect, from a point near k = (0, 0.65, 0) to Γ. At their nearest, the two edges' k-points lie 0.26 Å⁻¹ apart. The least direct gap lies at Γ. Here k is in the reciprocal axes of the conventional cell.", "Spin–orbit coupling changes the gap by at most a third, and on average narrows the direct gaps by under a third of the least one, so the bands are taken not to be inverted by it.", "In r²SCAN+rVV10, a gap as narrow as this crystal's is often half the real one, or less."]}, "run_times": {"relaxation_and_ground_state": ["The learned potential PET-MAD, first guess at the structure, which DFT may not use (12 atoms): 16 s on 4 vCPUs (AMD EPYC).", "r²SCAN+rVV10 single point, 5 runs (12 atoms): from 35 s (32 k-points, light settings) to 2.2 min (3×3×3 k-mesh, spin-polarised) on 4 vCPUs (Intel Xeon), summing to 6.5 min.", "r²SCAN+rVV10 relaxation, 2 runs (12 atoms, 75 k-points): 68 s (2 steps) and 3.5 min (8 steps) on 16 vCPUs (Intel Xeon).", "r²SCAN+rVV10 relaxation (12 atoms, 16 k-points, 4 steps): 2.4 min on 4 vCPUs (Intel Xeon).", "r²SCAN+rVV10 single point with band energies, 2 runs (12 atoms, 48 k-points): 34 s (bands at 18 k-points) and 44 s (bands at 63 k-points) on 16 vCPUs (Intel Xeon).", "r²SCAN+rVV10+SOC single point with band energies, 2 runs (12 atoms, 32 k-points): 2.3 min (bands at 12 k-points) and 24 min (with a search for the band edges over many further k-points) on 16 vCPUs (Intel Xeon).", "Together these used 9.2 vCPU-hours."]}}